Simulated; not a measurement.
{"step": "Si2H6* → SiH3SiH2* + H*", "covered_by": "hfac*, 2 in the cell, or 1.3 a nm²", "abbreviations": {"hfac": "hexafluoroacetylacetonate, C5HO2F6"}, "face": "Rh(111)", "about": "Part of a network of reactions for the thermal atomic layer deposition of Rh on itself. The slab was cut from the crystal at rev-vdW-DF2's lattice (a = 3.811 Å), and is 6.6 Å thick, with its lowest 50% of atoms held. In rev-vdW-DF2's tests of this slab with Cl, CO and an adatom, a finer k-mesh than the energies' moved an energy of adsorption by up to 0.01 eV (0.6%), a wider cell (where the site was the same) by 0.04 eV (2.1%), and more held layers by 0.06 eV (3.0%), where the percentages are of those energies' mean size. The clean slab has no moment in rev-vdW-DF2, but r²SCAN+rVV10 has a magnetic state that is 3 meV an atom lower, which isn't used.", "method": "Plane-wave PAW DFT in our DFT code. rev-vdW-DF2 made the structures and vibrations, from starts that learned potentials proposed, and r²SCAN+rVV10, optB88-vdW and RPBE are single points on those structures. optB88-vdW is close kin to rev-vdW-DF2, so their agreement shows little. RPBE has no dispersion, so it binds large fragments too weakly, to the slab and to each other. A star marks what is adsorbed. Energies are electronic, with no zero-point energy unless they say so. PET-MAD ran with D3 dispersion. The slab is Rh100, with its lowest 50 atoms held, in a cell of 1.57 nm² by 27.5 Å, with a dipole correction. Its k-mesh is 2×2 shifted for structures and 3×3 for energies, which are extrapolated from a Gaussian smearing of 0.2 eV. Each energy had a search for lower electronic states. rev-vdW-DF2's also tested for a magnet, and the other methods have spin only where it found one. In a bond or a structure the slab's atoms are marked (s) and the layer's (l), and z is from the slab's highest atom under the layer alone. Atoms count as bonded within 1.22 times the sum of their covalent radii plus 0.1 Å, and hollows of different stacking aren't told apart. Wavenumbers are with the slab held still, so by the reduced mass the stretch of a bond to one of its atoms is too low, by up to about half where that atom is much the lighter. The layer is held still too, so the stretch of a heavy atom's bond to one of its light atoms can be several times too low. The layer's copies are spectators, and whatever the equation names is added to them. Every structure has that same count, which stay whole on the slab but are arranged anew, and its energy is taken against the layer alone, as its own search arranged it, which needn't be the lowest way. What is added can squeeze the spectators into the rest of a small cell, which can cost more than on a wide face at this coverage. Only a metal atom that is added, bare or in a complex, may bond to spectators, and not if one of its ligands is their like. Any other bond to one counts as another species, and so as another step. Whether such a layer would form, or last at a process's temperature, isn't tested here. Each reactant and product is at its lowest found, in a cell of its own with the whole layer. But Si2H6* was sought by landing the free molecule, so a lower form may lie behind a barrier. A path may pass through such a form, and the values still count from the given one.", "the_layer_alone_in_rev-vdW-DF2": {"copies_by_their_bonds": {"C to 1 Rh (×3); O to 1 Rh; O to 2 Rh": 2}}, "search": "The learned potential PET-MAD began 36 scans and 80 guesses with the bonds half made, tried tops in 64 further arrangements of the spectators, and refined the lowest. DFT tried 4 of its lowest paths, and a lower one may exist. Moves between sites, of the spectators too, are taken to be faster than the step.", "known_errors": ["Against 15 barriers of small molecules on Ru, Rh, Ir and NiAl, derived from measurements (three are those of functionals that match molecular beams, one of them RPBE), the mean absolute error was 0.41 eV (46% of the mean size) in rev-vdW-DF2, 0.50 (55%) in r²SCAN+rVV10, 0.35 (39%) in optB88-vdW and 0.16 (18%) in RPBE. On average rev-vdW-DF2 put the 7 from the gas 0.56 eV (77%) too low, the 5 splittings on the surface 0.29 eV (31%) too low and the 3 recombinations 0.28 eV (22%) too high. In rev-vdW-DF2, 29 differences between them of over 0.2 eV (0.87 on average) were 58% off, and 86% had the right sign. So rev-vdW-DF2 missed our pass mark (0.2 eV and 25%, with differences under 50% off and 85% right in sign). RPBE met it. Trends between faces are barely tested. No measured case had a halogen, a precursor or a large ligand, or was on Mo or a silicide.", "That check is of clean faces. Among spectators only two values were checked, water's binding among O on Ru and CO's barrier to burning among O on Rh (with 0.44 of a layer, against the measured 0.5), and the mean absolute error was 0.18 eV (20% of the mean size) in rev-vdW-DF2, 0.33 (37%) in r²SCAN+rVV10, 0.18 (21%) in optB88-vdW and 0.27 (30%) in RPBE. These are too few for a pass.", "A lower arrangement may exist. A fragment that is no step's reactant has seldom had such a start.", "Of 161 random states and tops on covered faces, a search twice as long from another seed found one lower by over 0.1 eV for 29 (18%), by 1.12 eV at most, and only a higher one for 25. It found one for 1 of the 2 that had none.", "In 14 random cases with no spin in the narrower cells, VASP's r²SCAN+rVV10 gave the saddles' heights over their two ends within 0.008 eV of this program's on average (1.0% of their mean size), and 0.04 eV at worst."], "outcome": "In DFT a rough band between a minimum of the reactants and one of the products showed no saddle above both, so the top is the highest minimum on it.", "top_above_the_reactants_eV": {"covered": {"rev-vdW-DF2": 0.02, "r²SCAN+rVV10": 0.01, "optB88-vdW": 0.02, "RPBE": -0.01, "range": "0.03 eV, of values near zero (0.01 eV without RPBE)"}}, "top_above_the_free_molecule_eV": {"covered": {"rev-vdW-DF2": -0.2, "r²SCAN+rVV10": -0.24, "optB88-vdW": -0.3, "RPBE": 0.11, "range": "0.41 eV, 193% of their mean size (0.10 eV without RPBE)", "signs": "differ, but only by RPBE's"}}, "top_above_the_products_eV": {"covered": {"rev-vdW-DF2": 3.05, "r²SCAN+rVV10": 3.46, "optB88-vdW": 2.76, "RPBE": 2.24, "range": "1.22 eV, 42% of their mean size (0.70 eV without RPBE)"}}, "reaction_energy_eV": {"covered": {"rev-vdW-DF2": -3.04, "r²SCAN+rVV10": -3.44, "optB88-vdW": -2.74, "RPBE": -2.25, "range": "1.19 eV, 41% of their mean size (0.70 eV without RPBE)", "signs": "agree"}}, "rates": {"about": "By transition-state theory, at kT/h over the highest in free energy of the top and the two sides, with no tunnelling, diffusion or count of equivalent paths. Where two fragments meet, a constant is per site, and is to be multiplied by both coverages. The adsorbate's atoms vibrate harmonically on a rigid slab, with imaginary modes and those under 50 cm⁻¹ raised to that, which understates the entropy of what is loosely bound. They leave out the layer's own vibrations and the entropy of its arrangements.", "°C": [200, 300, 400], "forward": {"rev-vdW-DF2_zero_point_change_to_the_top_eV": 0.0, "rev-vdW-DF2_prefactor_over_the_top_at_300_°C_per_s": "1.3e+13", "log10_rate_constant_per_s": {"rev-vdW-DF2": [12.9, 13.0, 13.1], "r²SCAN+rVV10": [12.9, 13.0, 13.1], "optB88-vdW": [12.8, 13.0, 13.1], "RPBE": [13.0, 13.1, 13.1], "range": [0.2, 0.1, 0.0], "range_without_RPBE": [0.1, 0.0, 0.0]}}, "backward": {"rev-vdW-DF2_zero_point_change_to_the_top_eV": 0.11, "rev-vdW-DF2_prefactor_over_the_top_at_300_°C_per_s": "5.5e+14", "log10_rate_constant_per_s": {"rev-vdW-DF2": [-19.0, -13.1, -8.9], "r²SCAN+rVV10": [-23.3, -16.6, -11.9], "optB88-vdW": [-15.9, -10.5, -6.6], "RPBE": [-10.5, -6.0, -2.9], "range": [12.8, 10.6, 9.0], "range_without_RPBE": [7.4, 6.1, 5.3]}}, "from_the_gas": {"about": "Of an ideal gas that is trapped at every collision, and then either leaves or takes this step, on 15 sites a nm². It assumes a free way to where the path begins, which may be a ready hole in the layer, so the real chance may be orders of magnitude lower.", "collisions_per_site_and_s_at_10_Pa": [10000.0, 9300.0, 8600.0], "log10_chance_per_collision_if_the_way_in_is_free": {"rev-vdW-DF2": [-0.6, -0.7, -0.7], "r²SCAN+rVV10": [-0.3, -0.4, -0.4], "optB88-vdW": [-0.1, -0.2, -0.2], "RPBE": [-3.9, -3.4, -3.0], "range": [3.8, 3.2, 2.8], "range_without_RPBE": [0.5, 0.5, 0.5]}}}, "in_rev-vdW-DF2": {"apart": {"Si2H6*": "it lies clear of the slab", "H*": "H to 3 Rh", "SiH3SiH2*": "Si to 3 Rh; H to 1 Rh (×2)"}, "along_the_path": {"before": {"eV_against_the_top_on_the_structures_mesh": 0.0, "parting_Si1–H4_Å": 1.49, "bonded": "it lies clear of the slab"}, "top": {"eV_against_the_top_on_the_structures_mesh": 0.0, "parting_Si1–H4_Å": 1.49, "bonded": "it lies clear of the slab"}, "after": {"eV_against_the_top_on_the_structures_mesh": -3.4, "parting_Si1–H4_Å": 2.87, "bonded": "Si to 3 Rh; H to 3 Rh (×3)"}}, "at_the_top": {"bonds_to_the_slab_Å": "none, and the nearest contact is 4.79 Å", "own_bonds_Å": {"Si1–H2": 1.49, "Si1–H3": 1.49, "Si1–H4": 1.49, "Si1–Si5": 2.35, "Si5–H6": 1.49, "Si5–H7": 1.49, "Si5–H8": 1.49}, "bader_charge_e": 0.03, "bader_charges_e": {"Si1": 1.93, "H2": -0.65, "H3": -0.65, "H4": -0.64, "Si5": 1.96, "H6": -0.65, "H7": -0.64, "H8": -0.65}, "work_function_eV": {"the_layer_alone": 5.93, "with_it": 5.94}, "wavenumbers_cm-1": "28 40 42 50 73 121 176 371 382 417 612 615 820 892 911 917 926 932 2144 2151 2153 2154 2162 2164", "to_the_nearest_spectators_Å": ["Si5–F(l) 3.42", "Si1–F(l) 3.46"], "structure_Å": "Si1 0.00 0.00 5.51; H2 -0.93 -0.33 6.64; H3 0.48 -1.28 4.91; H4 -0.77 0.75 4.47; Si5 1.80 1.27 6.33; H6 1.29 2.47 7.06; H7 2.69 1.73 5.22; H8 2.61 0.44 7.28; F(l) 0.72 3.69 4.17; F(l) 2.18 0.15 2.84"}}, "notes": ["Some of the clean face's values are from a cell of another width.", "Past the top further bonds part, to give SiH3Si* + 3 H*, so the path doesn't end at the equation's products.", "In RPBE the reactant lies above the free molecule at this structure, so barriers and rates from that state mean little there."], "doubts": ["Some of these results are doubtful; see the notes after them."], "notes_on_the_results": {"doubts": ["On PET-MAD 46 of 56 starts of Si2H6* broke up, so it may split where it reaches the slab, as most of those starts put it in a ready hole in the layer. Its state is only the lowest that stayed whole."]}, "run_times": ["a search for a fragment's layers with the learned potential PET-MAD (184 atoms): 4,902 s on 16 vCPUs (AMD EPYC).", "anneals by molecular dynamics, and relaxations with a learned potential, and not DFT (128 atoms): 99 s on one shared H100.", "relaxations with a learned potential, and not DFT (128 atoms): 2 s on one shared H100.", "rev-vdW-DF2 relaxation of a slab in our DFT code, 4 runs (128 atoms): 282 to 428 s each on 16 vCPUs (AMD EPYC).", "rev-vdW-DF2 single point on a slab in our DFT code, with a search for lower electronic states, 2 runs (128 atoms): 351 to 1,895 s each on 16 vCPUs (AMD EPYC, Intel Xeon).", "a search for a fragment's poses with the learned potential PET-MAD (108 atoms): 312 s on 16 vCPUs (AMD EPYC).", "a search for a fragment's poses among spectators with the learned potential PET-MAD (136 atoms): 940 s on 16 vCPUs (Intel Xeon).", "a search for a step's saddles with the learned potential PET-MAD (136 atoms): 5,364 s on 16 vCPUs (AMD EPYC).", "rev-vdW-DF2 search for a saddle and its ends in our DFT code, with the learned potential PET-MAD choosing the steps (136 atoms): 3,726 s on 16 vCPUs (AMD EPYC).", "r²SCAN+rVV10 single point on a slab in our DFT code, with a search for lower electronic states, 2 runs (128 to 136 atoms): 606 to 1,540 s each on 16 vCPUs (AMD EPYC, Intel Xeon).", "optB88-vdW single point on a slab in our DFT code, with a search for lower electronic states, 2 runs (128 to 136 atoms): 187 to 288 s each on 16 vCPUs (AMD EPYC, Intel Xeon).", "RPBE single point on a slab in our DFT code, with a search for lower electronic states, 2 runs (128 to 136 atoms): 195 to 277 s each on 16 vCPUs (AMD EPYC, Intel Xeon).", "a run of our DFT code that needed more memory (136 atoms): 369 s on 16 vCPUs (AMD EPYC).", "rev-vdW-DF2 single point on a slab in our DFT code, with a search for lower electronic states (136 atoms): 900 s on 32 vCPUs (Intel Xeon).", "rev-vdW-DF2 force constants of an adsorbate by finite differences in our DFT code, 2 runs (136 atoms): 959 to 996 s each on 16 vCPUs (AMD EPYC)."]}